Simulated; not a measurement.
{"formula": "CePd2As2", "space_group": "I4/mmm", "property": "surface energy and work function", "of": {"face": "(0 0 1)", "termination": "half a plane of Pd, with As at 1.38 Å beneath it as cut"}, "method": {"name": "r²SCAN on a slab", "program": "dft", "known_error": "In our r²SCAN tests on four faces of Fe and Ni, work functions were 0.25 to 1.0 eV too low, and Fe's mean surface energy matched measurement; other magnets' are untested."}, "notes": ["The slab was started in the crystal's magnetic order, and no other was tried at the face.", "Its f electrons can settle in other orbitals than the crystal's, which isn't checked directly. In our tests that moved a metal's surface energy by about 0.1 J/m², and made an oxide's far too high.", "The surface stress is rough: in our test on one face of a metal, it went from 0.8 to 1.9 N/m with the mesh and the thickness.", "The moments are sizes, for each element's outermost atoms, however deep those lie. Each is within a sphere whose radius is about 0.4 of its atom's shortest bond, so a change in that bond at the face changes the value by that alone.", "The cut leaves half of one plane on each side, and a face that ends in a whole plane can have very different values.", "The cut breaks 21.9 Ce–Pd (3.39 Å), 21.9 Pd–As (2.54 Å) and 11.0 Pd–Pd (3.02 Å) bonds per nm², for the two new faces together.", "The slab is bare and stoichiometric. A learned potential (PET-OMat) chose its cut and starting positions, from which r²SCAN relaxed it. A reconstruction may have been missed, and no other thickness was tried.", "The remaining notes are on the crystal's structure and ground state.", "A real form can lie above another if it is made at high pressure or temperature. DFT can also misrank two forms, as r²SCAN puts rutile above anatase, and hcp Co above bcc.", "r²SCAN leaves the 4f electron of trivalent Ce at the Fermi level, which can make an insulator a metal. A partly filled 4f shell has several states in r²SCAN, and a calculation can end in one that is up to 0.1 eV per atom above the lowest.", "r²SCAN can give a metal moments that are too large, or that the real one lacks, and can choose the wrong order."], "caution": "Some of these results are doubtful; see the notes after them.", "structure": {"cell": {"a": 4.273, "c": 10.521}, "sites": [["Ce", "2a", 0, 0, 0], ["Pd", "4d", 0, 0.5, 0.25], ["As", "4e", 0, 0, 0.3812]], "relaxed_in": "r²SCAN", "starting_structure": "a calculated one from the Materials Project", "slab": {"atoms": 20, "thickness_A": 10.5, "surface_cell": {"a": 6.04, "b": 6.04, "gamma": 90.0}}}, "values": {"surface_energy_J_per_m2": 0.88, "work_function_eV": 4.36, "tensile_surface_stress_averaged_over_directions_N_per_m": 0.2, "outer_atoms_move_out_from_slab_middle_A": {"Pd": -0.67}, "moment_within_spheres_of_topmost_atoms_μB": {"Ce": 0.92}, "their_moment_within_spheres_in_the_crystal_μB": {"Ce": 0.94}}, "ground_state": {"method": "r²SCAN", "program": "dft", "energy_above_hull_meV_per_atom": 28, "magnetic_order": "ferromagnetic", "kind_of_order_is_decided_in_this_method": false}, "notes_on_the_results": {"notes": ["Those differ slightly, which adds to the error of any difference between the runs, and can by itself fail a check.", "Another cut of this face gives 1.06 J/m².", "The remaining notes are on the crystal's structure and ground state.", "Another structure of this formula, one built by analogy with a form of CeNi₂As₂, in space group P4/nmm, lies 24 meV per atom below the crystal.", "The magnetic order is undecided, since the lowest states are too close to rank with confidence.", "The magnetic order is in doubt, since the runs that ranked the orders may have filled the orbitals differently."]}, "run_times": {"this_property": ["The learned potential PET-OMat, first guess at the structure, which DFT may not use (5 atoms): 7 s on 4 vCPUs (AMD EPYC).", "The learned potential PET-OMat, screening and relaxations of candidate slabs, 3 runs (at most 96 atoms): from 30 s (1 face) to 3.4 min (13 faces) on 16 vCPUs (AMD EPYC), summing to 4.9 min.", "r²SCAN relaxation in a fixed cell, 2 runs (20 atoms, spin-polarised, cell with vacuum): 99 s (36 k-points, 5 steps) and 4.3 min (45 k-points, 6 steps) on 16 vCPUs (Intel Xeon).", "r²SCAN single point, 3 runs (spin-polarised): from 89 s (20 atoms, 81 k-points, cell with vacuum) to 6.5 min (5 atoms, 2,184 k-points) on 16 vCPUs (Intel Xeon), summing to 11 min.", "r²SCAN relaxation in a fixed cell, 3 runs (spin-polarised, cell with vacuum): from 7.3 min (20 atoms, 36 k-points, 5 steps) to 32 min (15 atoms, 81 k-points, 6 steps) on 16 vCPUs (Intel Xeon), summing to 56 min.", "r²SCAN single point (20 atoms, 81 k-points, spin-polarised, cell with vacuum): 3.2 min on 16 vCPUs (Intel Xeon).", "r²SCAN single point, 4 runs (spin-polarised): from 14 min (15 atoms, 169 k-points, cell with vacuum) to 23 min (10 atoms, 1,053 k-points) on 32 vCPUs (Intel Xeon), summing to 69 min.", "r²SCAN single point, with its SCF unconverged, 3 runs (spin-polarised): from 8.8 min (5 atoms, 2,873 k-points) to 13 min (15 atoms, 169 k-points, cell with vacuum) on 16 vCPUs (Intel Xeon), summing to 32 min.", "Together these used 67 vCPU-hours.", "These runs were for 5 cuts of its faces together."]}}